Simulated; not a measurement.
{"formula": "Ta", "space_group": "P6_3/mmc", "property": "relaxed structure and formation energy", "method": {"name": "r²SCAN", "program": "dft", "known_error": "On elements in our tests, it missed measured volumes by 1.5% on average. Its competing phases and elements may have used any of our builds. Put on one zero, their energies agreed within 0.13 meV per atom in nine of ten, but about one magnetic run in fifty ended in another state."}, "notes": ["A learned potential took the relaxation's first steps, and DFT finished it. No distortion of lower symmetry was looked for, except any that an order of spins or orbitals brings, so the crystal may be unstable against one.", "The values with spin–orbit coupling rest on a further run, with no atom moved. All the others leave it out.", "The hull is built from a list of measured and predicted phases of these elements, in the same method. Most of those were relaxed by a learned potential and then loosely by DFT, which in a few left the potential's cell as it was.", "In our tests the cohesive energies of 22 transition metals missed by 0.4 eV per atom on average, and a compound carries its elements' errors in proportion.", "The states at the Fermi level are averaged over about 0.1 eV.", "A label such as Ta1 counts that element's sites, in the structure's order.", "The formation energy is relative to bcc Ta."], "values": {"formation_energy_eV_per_atom": 0.087, "energy_above_hull_meV_per_atom": 96, "cohesive_energy_eV_per_atom": 7.87, "band_gap_eV": 0.0, "states_at_fermi_level_per_eV_per_atom": 0.45, "unenhanced_sommerfeld_coefficient_mJ_per_K2_per_mol_of_atoms": 1.05, "density_g_per_cm3": 16.19, "volume_Å3_per_atom": 18.56, "magnetic_order": "none", "formation_energy_with_spin_orbit_eV_per_atom": 0.085, "band_gap_with_spin_orbit_eV": 0.0, "states_at_fermi_level_with_spin_orbit_per_eV_per_atom": 0.43, "dimensions_of_bonding": 3, "is_polar": false, "nearest_neighbours_Å": {"Ta–Ta": 2.66}, "neighbours": {"Ta1": "12 Ta (6 at 2.70 and 6 at 3.19 Å) [icosahedron]", "Ta2": "16 Ta at 3.11 to 3.32 Å", "Ta3": "12 Ta at 2.66 to 3.17 Å [icosahedron]"}}, "measured": ["Measured on Ta (Im-3m): Sommerfeld coefficient 6.15 mJ/(K²·mol of atoms).", "Measured on Ta (bcc, Im-3m): Sommerfeld coefficient 5.9 mJ/(K²·mol of atoms).", "Measured on Ta (phase not stated): band gap 0 eV (a metal, no gap).", "Measured on Ta (Im-3m): band gap 0 eV (a metal, no gap).", "Measured on Ta (Im-3m): cohesive energy 8.089 eV per atom (0 K).", "Measured on Ta (Im-3m): cohesive energy 186.9 kcal/mol.", "Measured on Ta (Im-3m): density 16600 kg/m³ (at STP).", "Measured on Ta (Im-3m): density 16600 kg/m³, or 16.6 g/cm³ (at STP).", "Measured on Ta (Im-3m): density 16.6 g/cm³ (bulk).", "Measured on Ta (P-421m): volume 18.41 Å³/atom (diffraction).", "Measured on Ta (P-421m): volume 18.44 Å³/atom (295 K, diffraction)."], "structure": {"cell": {"a": 5.446, "c": 8.67}, "sites": [["Ta", "2a", 0, 0, 0], ["Ta", "4f", "1/3", "2/3", 0.0621], ["Ta", "6h", 0.8294, 0.6588, 0.25]], "relaxed_in": "r²SCAN", "before_relaxation": {"source": "a calculated one from the Open Quantum Materials Database", "space_group": "P6_3/mmc", "cell": {"a": 5.461, "c": 8.725}, "sites": [["Ta", "2a", 0, 0, 0], ["Ta", "4f", "1/3", "2/3", 0.0623], ["Ta", "6h", 0.8294, 0.6588, 0.25]]}}, "notes_on_the_results": {"notes": ["The crystal lies 96 meV per atom above another structure of this formula, a measured one (COD 2105715) in space group P-42_1m. That structure has a formation energy of −0.010 eV per atom and 18.4 Å³ per atom, and is listed with 30 atoms in its primitive cell. On its own mesh of k-points, that structure's gap is zero in r²SCAN.", "No lower state came from starting with parallel spins."]}, "run_times": {"relaxation_and_ground_state": ["The learned potential PET-MAD, first guess at the structure, which DFT may not use (12 atoms): 10 s on 4 vCPUs (AMD EPYC).", "r²SCAN single point, 4 runs (12 atoms): from 11 s (196 k-points, light settings) to 23 s (486 k-points) on 4 vCPUs, summing to 67 s.", "r²SCAN relaxation (12 atoms, 245 k-points, 6 steps): 8 s on 16 vCPUs (Intel Xeon).", "r²SCAN single point with band energies (12 atoms, 245 k-points, bands at 95 k-points): 6 s on 16 vCPUs (AMD EPYC).", "r²SCAN single point with density of states (12 atoms, 108 k-points, 864-point k-mesh for the density of states): 12 s on 4 vCPUs (AMD EPYC).", "r²SCAN+SOC single point with density of states (12 atoms, 108 k-points, 864-point k-mesh for the density of states): 36 s on 16 vCPUs (Intel Xeon).", "Together these used 19 vCPU-minutes."]}}